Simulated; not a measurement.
{"formula": "LiCuIn2Te4", "space_group": "I-4", "property": "relaxed structure and formation energy", "method": {"name": "r²SCAN+rVV10", "program": "dft", "known_error": "On compounds with a large volume per atom in our tests, it missed measured formation enthalpies by 0.06 eV per atom and volumes by 1.7% on average. Its competing phases and elements may have used any of our builds. Put on one zero, their energies agreed within 0.13 meV per atom in nine of ten, but about one magnetic run in fifty ended in another state."}, "notes": ["A learned potential took the relaxation's first steps, and DFT finished it. No distortion of lower symmetry was looked for, except any that an order of spins or orbitals brings, so the crystal may be unstable against one.", "The values with spin–orbit coupling rest on a further run, with no atom moved. All the others leave it out.", "The hull is built from a list of measured and predicted phases of these elements, in the same method. Most of those were relaxed by a learned potential and then loosely by DFT, which in a few left the potential's cell as it was.", "In our tests the cohesive energies of 22 transition metals missed by 0.4 eV per atom on average, and a compound carries its elements' errors in proportion.", "A label such as In1 counts that element's sites, in the structure's order.", "The formation energy is relative to bcc Li, fcc Cu, fcc In and trigonal Te.", "Our list of phases has no other structure of this formula, so none was compared.", "The relaxed crystal is itself among the listed phases, one from the Materials Project.", "r²SCAN+rVV10 puts Cu's and Ag's filled d levels too high, so such a compound's gap is typically 0.6 to 1.1 eV too narrow, and can close.", "With spin–orbit coupling a gap in r²SCAN+rVV10 is usually too narrow, so it needn't be nearer the real one than the gap without."], "values": {"formation_energy_eV_per_atom": -0.533, "energy_above_hull_meV_per_atom": 6, "cohesive_energy_eV_per_atom": 3.17, "band_gap_eV": 1.05, "gap_is_direct": true, "least_direct_gap_eV": 1.05, "density_g_per_cm3": 5.42, "volume_Å3_per_atom": 31.07, "magnetic_order": "none", "formation_energy_with_spin_orbit_eV_per_atom": -0.527, "band_gap_with_spin_orbit_eV": 0.85, "least_direct_gap_with_spin_orbit_eV": 0.85, "dimensions_of_bonding": 3, "is_polar": false, "nearest_neighbours_Å": {"Cu–Te": 2.58, "Li–Te": 2.71, "In–Te": 2.8}, "neighbours": {"Li": "4 Te at 2.71 Å [LiTe₄ tetrahedron]", "Cu": "4 Te at 2.58 Å [CuTe₄ tetrahedron]", "In1": "4 Te at 2.80 Å [InTe₄ tetrahedron]", "In2": "4 Te at 2.81 Å [InTe₄ tetrahedron, angles 107 to 114°]", "Te": "1 Cu at 2.58 Å, 1 Li at 2.71 Å and 2 In at 2.80 and 2.81 Å"}, "lowest_mixture_of_other_formulas": [{"formula": "CuInTe2", "space_group": "I-42d", "share_of_atoms": 0.5, "formation_energy_eV_per_atom": -0.333, "structure_is_from": "the Materials Project"}, {"formula": "LiInTe2", "space_group": "I-42d", "share_of_atoms": 0.5, "formation_energy_eV_per_atom": -0.746, "structure_is_from": "the Materials Project"}], "energy_above_that_mixture_meV_per_atom": 6}, "structure": {"cell": {"a": 6.281, "c": 12.6}, "sites": [["Li", "2a", 0, 0, 0], ["Cu", "2c", 0, 0.5, 0.25], ["In", "2b", 0, 0, 0.5], ["In", "2d", 0, 0.5, 0.75], ["Te", "8g", 0.2273, 0.2592, 0.129]], "relaxed_in": "r²SCAN+rVV10", "before_relaxation": {"source": "a calculated one from the Materials Project", "space_group": "I-4", "cell": {"a": 6.379, "c": 12.737}, "sites": [["Li", "2a", 0, 0, 0], ["Cu", "2c", 0, 0.5, 0.25], ["In", "2b", 0, 0, 0.5], ["In", "2d", 0, 0.5, 0.75], ["Te", "8g", 0.2269, 0.2592, 0.1291]]}}, "notes_on_the_results": {"notes": ["Through its 4 Te, Li shares corners with 4 Cu and 8 In. Through its 4 Te, Cu shares corners with 4 Li and 8 In. Through its 4 Te, each In shares corners with 4 Li, 4 Cu and 4 In (In–Te–In 105°).", "No moments survive from a start with parallel spins.", "The band gap is direct, at Γ."]}, "run_times": {"relaxation_and_ground_state": ["The learned potential PET-MAD, first guess at the structure, which DFT may not use (8 atoms): 11 s on 4 vCPUs (AMD EPYC).", "r²SCAN+rVV10 single point, 3 runs (8 atoms): from 5 s (32 k-points) to 15 s (144 k-points) on 4 vCPUs, summing to 33 s.", "r²SCAN+rVV10 relaxation (8 atoms, 36 k-points, 5 steps): 23 s on 4 vCPUs (Intel Xeon Platinum 8259CL).", "r²SCAN+rVV10 single point with band energies, 2 runs (8 atoms, 36 k-points): 4 s (bands at 3 k-points) and 20 s (bands at 49 k-points) on 4 vCPUs.", "r²SCAN+rVV10+SOC single point with band energies, 2 runs (8 atoms, 32 k-points): 20 s (with a search for the band edges over many further k-points) and 35 s (bands at 8 k-points) on 4 vCPUs.", "Together these used 9.7 vCPU-minutes."]}}